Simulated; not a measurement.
{"formula": "Rb3Ce2ThSe6", "space_group": "C2/m", "property": "band gap", "method": {"name": "HSE06, without phonons or spin–orbit coupling", "program": "dft", "known_error": "In our tests HSE06 left no gap in two magnets that are measured to have one of about 1 eV or more."}, "notes": ["The calculation keeps the crystal's symmetry, so it could miss a gap that needs orbitals or charges to order, or atoms to pair.", "The remaining notes are on the crystal's structure and ground state.", "r²SCAN leaves the 4f electron of trivalent Ce at the Fermi level, which can make an insulator a metal. A partly filled 4f shell has several states in r²SCAN, and a calculation can end in one that is up to 0.1 eV per atom above the lowest.", "r²SCAN+rVV10 can give a metal moments that are too large, or that the real one lacks, and can choose the wrong order."], "caution": "The crystal's structure or ground state is in some doubt; see the notes after the results.", "structure": {"cell": {"a": 7.554, "b": 13.075, "c": 8.301, "beta": 107.65}, "sites": [["Rb", "2a", 0, 0, 0], ["Rb", "4g", 0, 0.3307, 0], ["Ce", "4h", 0, 0.1662, 0.5], ["Th", "2d", 0, 0.5, 0.5], ["Se", "4i", 0.2439, 0, 0.7063], ["Se", "8j", 0.2309, 0.3372, 0.7052]], "relaxed_in": "r²SCAN+rVV10", "starting_structure": "a calculated one from the Alexandria database"}, "values": {"band_gap_eV": 0.0}, "ground_state": {"method": "r²SCAN+rVV10", "program": "dft", "energy_above_hull_meV_per_atom": 16, "band_gap_eV": 0.0, "band_gap_with_spin_orbit_eV": 0.0, "magnetic_order": "antiferromagnetic", "kind_of_order_is_decided_in_this_method": false}, "notes_on_the_results": {"notes": ["The remaining notes are on the crystal's structure and ground state.", "The magnetic order is undecided, since the lowest states are too close to rank with confidence.", "The ground state's Fermi level lies about 0.3 eV above a gap of about 0.5 eV, with 2 electrons between them for every 24 atoms."]}, "run_times": {"this_property": ["HSE06 single point with band energies, 2 runs (24 atoms, 12 k-points, bands at 8 k-points, spin-polarised): 22 to 35 min each on 32 vCPUs (Intel Xeon).", "PBEsol+U single point, 2 runs (24 atoms, 4 k-points, spin-polarised): 65 s to 5.7 min each on 4 vCPUs (Intel Xeon).", "PBEsol+U search for the lowest filling of the orbitals (24 atoms, 4 k-points, spin-polarised, light settings): 4.0 min on 4 vCPUs (Intel Xeon).", "Together these used 31 vCPU-hours."]}}